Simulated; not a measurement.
{"formula": "ZnInGaTe2Se2", "space_group": "C2", "property": "Seebeck coefficient against doping and temperature", "of": {"carriers": "electrons"}, "method": {"name": "Boltzmann equation at a constant relaxation time, on HSE06's bands with spin–orbit coupling, as our own script fitted them to its levels and r²SCAN's", "program": "The DFT code and BoltzTraP2 26.3.1", "known_error": "In our only tests with gaps over 1 eV in r²SCAN, on three oxides and TiCoSb, whose gaps reach 2.2 eV, it fell short of all 14 measured coefficients, typically by a third."}, "notes": ["BoltzTraP2 interpolated the bands from 345 k-points that symmetry leaves distinct, and misses further points near the edges by about 1 meV.", "Each mass is that of one parabolic band with as many electrons and the same conductivity or Seebeck coefficient.", "The values without an axis are for grains of all orientations side by side. In so low a symmetry the axes are the conductivity's principal ones, which are found anew at each doping and temperature.", "While one sign of carrier conducts, the coefficient depends on how the relaxation time changes with energy, and not on its length. The second set of values has scattering in proportion to the density of states, which in doped crystals missed measurements by more, nearly always falling short, and sometimes had the wrong sign.", "Doping only moves the Fermi level in the static crystal's bands, which is crude at 10²¹ per cm³. Phonon drag and polarons are left out, and whether the crystal can be so doped or so heated isn't calculated.", "The remaining notes are on the crystal's structure and ground state.", "The gap in r²SCAN+rVV10 is typically 20 to 30% too narrow, by our tests.", "With spin–orbit coupling a gap in r²SCAN+rVV10 is usually too narrow, so it needn't be nearer the real one than the gap without."], "caution": "Some of these results are doubtful; see the notes after them.", "values": {"net_doping_per_cm3": [1e+18, 1e+19, 1e+20, 1e+21], "seebeck_coefficient_microvolt_per_K": {"300 K": [-349, -166, -49, null], "600 K": [-443, -250, -95, null], "900 K": [-502, -307, -137, null]}, "seebeck_coefficient_with_scattering_by_density_of_states_microvolt_per_K": {"300 K": [-290, -119, -22, null], "600 K": [-383, -193, -48, null], "900 K": [-436, -242, -75, null]}, "seebeck_coefficient_by_axis_microvolt_per_K": {"best conducting": {"300 K": [-349, -166, -51, null], "600 K": [-445, -252, -99, null], "900 K": [-506, -311, -143, null]}, "second": {"300 K": [-344, -169, -49, null], "600 K": [-446, -252, -95, null], "900 K": [-503, -308, -138, null]}, "third": {"300 K": [-355, -162, -47, null], "600 K": [-438, -245, -90, null], "900 K": [-494, -299, -128, null]}}, "conductivity_over_relaxation_time_1e18_per_ohm_m_s": {"300 K": [0.13, 1.3, 11, null], "600 K": [0.12, 1.2, 10, null], "900 K": [0.11, 1.1, 9.9, null]}, "conductivity_over_relaxation_time_by_axis_1e18_per_ohm_m_s": {"best conducting": {"300 K": [0.16, 1.6, 14, null], "600 K": [0.15, 1.5, 14, null], "900 K": [0.14, 1.4, 13, null]}, "second": {"300 K": [0.11, 1.1, 9.9, null], "600 K": [0.11, 1.1, 9.5, null], "900 K": [0.1, 0.99, 8.9, null]}, "third": {"300 K": [0.11, 1.1, 8.9, null], "600 K": [0.1, 1.0, 8.4, null], "900 K": [0.092, 0.91, 7.8, null]}}, "undoped_seebeck_coefficient_microvolt_per_K": {"900 K": -413}, "undoped_seebeck_coefficient_with_scattering_by_density_of_states_microvolt_per_K": {"900 K": -694}, "undoped_seebeck_coefficient_by_axis_microvolt_per_K": {"best conducting": {"900 K": -168}, "second": {"900 K": -548}, "third": {"900 K": -778}}, "undoped_conductivity_over_relaxation_time_1e18_per_ohm_m_s": {"900 K": 0.00021}, "undoped_conductivity_over_relaxation_time_by_axis_1e18_per_ohm_m_s": {"best conducting": {"900 K": 0.00031}, "second": {"900 K": 0.00016}, "third": {"900 K": 0.00015}}, "undoped_carriers_of_each_sign_per_cm3": {"900 K": 1300000000000000.0}, "fermi_level_above_the_conduction_band_bottom_eV": {"300 K": [-0.04, 0.04, 0.22, null], "600 K": [-0.13, 0.0, 0.2, null], "900 K": [-0.25, -0.07, 0.18, null]}, "conductivity_mass_in_electron_masses": {"300 K": [0.22, 0.22, 0.26, null], "600 K": [0.23, 0.24, 0.27, null], "900 K": [0.25, 0.26, 0.29, null]}, "seebeck_mass_in_electron_masses": {"300 K": [0.32, 0.33, 0.36, null], "600 K": [0.34, 0.34, 0.37, null], "900 K": [0.36, 0.36, 0.39, null]}, "highest_power_factor_over_relaxation_time_1e10_W_per_m_K2_s": {"300 K": 3.6, "600 K": 10, "900 K": 20}, "doping_at_that_power_factor_per_cm3": {"300 K": 2e+19, "600 K": 5e+19, "900 K": 6e+20}, "seebeck_coefficient_at_that_power_factor_microvolt_per_K": {"300 K": -132, "600 K": -134, "900 K": -71}, "with_a_coefficient_of_at_least_100_microvolt_per_K": {"highest_power_factor_over_relaxation_time_1e10_W_per_m_K2_s": {"900 K": 19}, "doping_at_that_power_factor_per_cm3": {"900 K": 1e+20}, "seebeck_coefficient_at_that_power_factor_microvolt_per_K": {"900 K": -122}}, "gap_of_these_bands_eV": 1.61}, "structure": {"cell": {"a": 8.259, "b": 11.351, "c": 5.954, "beta": 133.82}, "sites": [["Zn", "2a", 0, 0, 0], ["In", "2a", 0, 0.503, 0], ["Ga", "2b", 0, 0.7655, 0.5], ["Te", "4c", 0.2184, 0.1463, 0.4764], ["Se", "4c", 0.2372, 0.8701, 0.9943]], "relaxed_in": "r²SCAN+rVV10", "starting_structure": "a calculated one from the Open Quantum Materials Database"}, "ground_state": {"method": "r²SCAN+rVV10", "program": "dft", "energy_above_hull_meV_per_atom": 28, "magnetic_order": "none"}, "notes_on_the_results": {"notes": ["The bands are r²SCAN's, corrected by a fit to HSE06's own levels at 51 k-points. Near the edges the fit misses a point that is left out of it by about 1 meV, on average.", "The bands have a gap of 1.61 eV, against a gap of 1.21 eV in r²SCAN with spin–orbit coupling.", "Within 0.3 eV of their bottom, the conduction bands have minima at the zone-boundary point k = (1, 0, −0.5) (one valley) and at Γ (one valley, 0.01 eV higher). Here k is in the reciprocal axes of the conventional cell. Valleys with a barrier of under 15 meV between them count as one.", "The undoped values hang on the gap, and the coefficient above all on the assumption that electrons and holes have the same relaxation time. At 900 K they hold only for a perfect crystal, since a real one's defects can outnumber so few carriers. At 900 K the coefficient can be tens of μV/K off, since the sums count no state over 18 kT from the Fermi level. At 300 and 600 K the gap is too wide for the sums to give them.", "A null Seebeck coefficient at one doping is where the Fermi level would lie over 0.5 eV beyond the gap, which wasn't calculated.", "The highest power factor is sought among the dopings of 10¹⁷ to 10²¹ per cm³ that give the coefficient the carriers' own sign, and leave the Fermi level within 0.5 eV of the gap. At 900 K it is still rising at one of those limits. At 900 K its coefficient is under 100 μV/K in size, so the carriers' own conduction of heat would leave a poor thermoelectric."]}, "run_times": {"this_property": ["r²SCAN single point, 2 runs (7 atoms): 15 s (48 k-points) and 21 s (200 k-points) on 4 vCPUs (AMD EPYC).", "r²SCAN single point with band energies, 2 runs (7 atoms, 48 k-points): 17 s (bands at 35 k-points) and 27 s (bands at 109 k-points) on 4 vCPUs (AMD EPYC).", "r²SCAN+SOC single point with band energies, 7 runs (7 atoms, 48 k-points): from 11 s (bands at 8 k-points) to 77 s (bands at 140 k-points) on 16 vCPUs (Intel Xeon), summing to 3.5 min.", "Gaussian-process model of a hybrid's correction to the bands, 3 runs: 2 s each on 4 vCPUs (Intel Xeon), summing to 6 s.", "HSE06+SOC single point with band energies, 2 runs (7 atoms, 16 k-points, light settings): 3.0 min (bands at 24 k-points) and 3.2 min (bands at 19 k-points) on 16 vCPUs (Intel Xeon).", "BoltzTraP2, band interpolation and Boltzmann transport (7 atoms, 12 bands, 345 irreducible k-points): 20 s on 4 vCPUs (Intel Xeon).", "BoltzTraP2, band interpolation and search for valleys (7 atoms, 12 bands, 345 irreducible k-points): 15 s on 4 vCPUs (Intel Xeon).", "Together these used 2.7 vCPU-hours."]}}